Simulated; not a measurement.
{"formula": "YScSe3", "space_group": "Imm2", "property": "band gap", "method": {"name": "HSE06, without phonons or spin–orbit coupling, but for the values that name the coupling", "program": "dft", "known_error": "In our tests on 150 semiconductors to which it gave 1 to 4 eV, HSE06 missed the measured gap by 0.3 eV on average, and was up to about 1 eV too narrow in ionic ones."}, "notes": ["HSE06's band edges were sought on its k-mesh, at points where the ground state's bands lie at or near their edges, and where its own levels pointed to a narrower gap. So a place that symmetry doesn't fix is usually taken from those bands, and is only rough.", "The change that spin–orbit coupling makes to the gap is from HSE06 made self-consistent with it.", "In our tests on 16 gaps under 4 eV, HSE06 with the coupling was 0.2 eV narrower than measured on average, and it can be 1 eV narrower in an ionic crystal.", "Coordinates of k are in the reciprocal axes of the conventional cell."], "values": {"band_gap_eV": 1.68, "gap_type": "indirect", "valence_top_at": "Γ", "conduction_bottom_at": "zone-boundary point k = (0, 0, 1)", "least_direct_gap_eV": 2.37, "least_direct_gap_at": "near k = (0, 0, 0.67)", "band_gap_with_spin_orbit_eV": 1.57, "least_direct_gap_with_spin_orbit_eV": 2.28}, "structure": {"cell": {"a": 3.937, "b": 5.524, "c": 12.193}, "sites": [["Y", "2a", 0, 0, 0], ["Sc", "2a", 0, 0, 0.321], ["Se", "2b", 0, 0.5, 0.3341], ["Se", "2b", 0, 0.5, 0.6678], ["Se", "2b", 0, 0.5, 0.9724]], "relaxed_in": "r²SCAN+rVV10", "starting_structure": "a calculated one from the Alexandria database"}, "ground_state": {"method": "r²SCAN+rVV10", "program": "dft", "energy_above_hull_meV_per_atom": 41, "band_gap_eV": 1.21, "magnetic_order": "none"}, "run_times": {"this_property": ["HSE06 single point with band energies (5 atoms, 135 k-points, bands at 5 k-points): 28 s on 16 vCPUs (Intel Xeon).", "r²SCAN+SOC single point with band energies (5 atoms, 48 k-points, with a search for the band edges over many further k-points): 10 s on 16 vCPUs (Intel Xeon).", "HSE06+SOC single point with band energies (5 atoms, 135 k-points, bands at 1 k-point): 3.5 min on 16 vCPUs (Intel Xeon).", "r²SCAN single point, 2 runs (5 atoms): 6 s (64 k-points) and 14 s (320 k-points) on 4 vCPUs (Intel Xeon).", "r²SCAN single point with band energies, 2 runs (5 atoms, 64 k-points): 7 s (bands at 33 k-points) and 13 s (bands at 96 k-points) on 4 vCPUs (Intel Xeon).", "Together these used 69 vCPU-minutes."]}}